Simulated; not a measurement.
{"material": "PtSi on AlGaSb₂(001)", "family": "semiconductors under one contact", "design": {"semiconductor": "AlGaSb2", "face": "(001)", "contact": "PtSi"}, "name": "PtSi on AlGaSb₂(001)", "semiconductor": "AlGaSb2", "semiconductor_face": "(001)", "contact": "PtSi", "contact_structure": "MnP type", "contact_space_group": "Pnma", "spin": "none, so any magnetic order is left out", "terminating_element": null, "segregated_element": null, "method": "Periodic cells of alternating semiconductor and contact, each with two interfaces and its own orientation of the contact, which takes the strain. The learned potential PET-MAD chose each cell's endings and arrangement. Our DFT code then relaxed all but the semiconductor's middle in r²SCAN (PAW, 480 eV). A barrier joins r²SCAN's Fermi level to the bulk's HSE06 band edges through the electrostatic potential in that middle, with spin–orbit coupling in the valence edge. It and the interface energy are means of the cell's two interfaces. The interface energy is against the bulk semiconductor and the strained contact, whose strain energy is the learned potential's, at the chemical potentials given, which are in the middle of any range that is left free, and against the pure element for any added atoms. That with no reservoir has each cell at the potentials that favour it least, of those that the two crystals allow with the difference between the two mixed elements held as given. A relaxation has settled once its forces are under 0.12 eV/Å and the next step promises under 0.03 eV, or once they are under 0.35 eV/Å and two steps have gained under 0.03 eV.", "check_against_measurements": {"summary": "The calculated electron barriers were compared with 84 published values, for cleanly laid metals and a few silicides on 16 semiconductors, and their difference between two semiconductors under one contact was 0.42 eV off (root mean square), or 0.38 eV without two partly finished cases. Diamond, SiC, GaN and ZnO were then set aside, as their barriers had been 0.6 to 1.2 eV off in separate checks of changing the contact, and on the other eleven it was 0.30 eV off, against 0.58 eV for predicting none, with barriers that were 0.16 eV too low on average, and nearly 0.4 eV on ZnS, ZnTe and CdTe. The difference between two contacts on one III–V crystal was worse than predicting none, and so was that between two nitrides or other such compounds on Si or Ge. On Ge, counting a later comparison, six of the seven contacts that were calculated under 0.35 eV measure 0.49 to 0.60. The ordered alloys, InAs, GaSb, AlSb, AlP, BP, BAs, BeTe, CdSe, the polar faces of CdS, compound contacts on any of these but Si and Ge, hole barriers, interface energies and the effect of changing the face are unchecked.", "properties": {"electron barrier": {"bar": "missed, with an error in a change of 0.42 eV, against a bar of 0.40 and 1.50 for predicting no change, once two partly finished cases are counted", "least_change_taken_as_resolved": "0.45 eV"}}, "failed": {"a barrier's change between two contacts on one III–V crystal": "an error in a change of 0.22 eV, against a bar of 0.40 and 0.17 for predicting no change", "a barrier's change between two nitrides or other such compounds on Si or Ge": "an error in a change of 0.36 eV, against a bar of 0.40 and 0.26 for predicting no change"}}, "notes": ["every interface is clean and at 0 K; the search lets the outer 3 to 4 Å of each crystal mix, which for a reactive metal can take up most or all of the contact, as that may be only 11 Å thick", "the search is short and can miss the lowest arrangement, and the barriers have no image lowering or band bending", "the k-mesh is shifted to leave out the zone's centre, so states at a band's very edge aren't sampled; a negative barrier means that the Fermi level lies in the band, and its size is rough", "VASP supplied the band edges' small steps from the k-mesh to the true extrema, and the spin–orbit shift", "the two mixed elements' chemical potentials differ as the energies of formation of AlSb and GaSb do, or as nearly as the contact allows", "AlGaSb₂ is an ordered crystal, which stands for the alloy with equal parts", "a parent compound's calculated gap is 0.2 to 0.4 eV too narrow, so this crystal's is probably narrower than the real alloy's"], "caution": "Some of these results are doubtful; see the notes after them.", "electron_barrier_eV": 0.49, "hole_barrier_eV": 0.35, "hse06_band_gap_eV": 0.85, "interface_energy_J_per_m2": 0.37, "interface_energy_with_no_reservoir_J_per_m2": 0.93, "values_are": "means over the cells", "cells_without_a_result": 0, "barrier_standard_error_eV": 0.13, "barrier_standard_error_is": "from these cells' scatter", "chemical_potentials_against_the_elements_eV": {"Al": -0.3, "Ga": -0.23, "Sb": -0.23, "Pt": -0.69, "Si": -0.69}, "cells": [{"contact_face": "(100)", "contact_strains_percent": [3.6, 2.4], "area_angstrom2": 114.0, "formula": "Al32Ga24Pt60Sb53Si50", "electron_barrier_eV": 0.37, "hole_barrier_eV": 0.48, "interface_energy_J_per_m2": 0.36, "depth_of_the_deepest_atom_whose_bonding_differs_from_the_bulks_angstrom": 4.8, "k_mesh": [4, 2, 1], "largest_force_eV_per_angstrom": 0.076, "relaxation_settled": true, "thickest_mixed_layer_angstrom": 0.0, "contact_atoms": 110, "contact_atoms_over_3.6_angstrom_from_the_semiconductors": 74, "structure_from_the_learned_potential": {"lattice_angstrom": [[4.358, 4.358, 0.0], [-13.075, 13.075, 0.0], [0.443, 2.369, 42.363]], "species": ["Pt", "Pt", "Pt", "Pt", "Pt", "Pt", "Pt", "Pt", "Pt", "Pt", "Si", "Si", "Si", "Si", "Si", "Si", "Si", "Si", "Si", "Si", "Pt", "Pt", "Pt", "Pt", "Pt", "Pt", "Pt", "Pt", "Pt", "Pt", "Al", "Al", "Al", "Al", "Sb", "Al", "Al", "Al", "Sb", "Sb", "Sb", "Sb", "Sb", "Sb", "Sb", "Sb", "Sb", "Sb", "Ga", "Ga", "Ga", "Ga", "Ga", "Ga", "Sb", "Sb", "Sb", "Sb", "Sb", "Sb", "Al", "Al", "Al", "Al", "Al", "Al", "Sb", "Sb", "Sb", "Sb", "Sb", "Sb", "Ga", "Ga", "Ga", "Ga", "Ga", "Ga", "Sb", "Sb", "Sb", "Sb", "Sb", "Sb", "Al", "Al", "Al", "Al", "Al", "Al", "Sb", "Sb", "Sb", "Sb", "Sb", "Sb", "Ga", "Ga", "Ga", "Ga", "Ga", "Ga", "Sb", "Sb", "Sb", "Sb", "Sb", "Sb", "Al", "Al", "Al", "Al", "Al", "Al", "Sb", "Sb", "Sb", "Sb", "Sb", "Sb", "Ga", "Ga", "Ga", "Ga", "Ga", "Ga", "Sb", "Sb", "Sb", "Sb", "Sb", "Sb", "Al", "Al", "Al", "Al", "Al", "Al", "Al", "Pt", "Pt", "Pt", "Pt", "Pt", "Pt", "Pt", "Pt", "Pt", "Pt", "Si", "Si", "Si", "Si", "Si", "Si", "Si", "Si", "Si", "Si", "Pt", "Pt", "Pt", "Pt", "Pt", "Pt", "Pt", "Pt", "Pt", "Pt", "Si", "Si", "Si", "Si", "Si", "Si", "Si", "Si", "Si", "Si", "Pt", "Pt", "Pt", "Pt", "Pt", "Pt", "Pt", "Pt", "Pt", "Pt", "Si", "Si", "Si", "Si", "Si", "Si", "Si", "Si", "Si", "Si", "Pt", "Pt", "Pt", "Pt", "Pt", "Pt", "Pt", "Pt", "Pt", "Pt", "Si", "Si", "Si", "Si", "Si", "Si", "Si", "Si", "Si", "Si"], "cartesian_positions_angstrom": [[-1.014, 8.96, -16.117], [1.599, 6.271, -16.146], [1.148, 3.202, -16.216], [-6.679, 11.07, -16.174], [-6.257, 14.128, -16.162], [-3.622, 11.528, -16.126], [-8.848, 16.724, -16.194], [-9.291, 13.644, -16.2], [-1.405, 5.806, -16.121], [-4.031, 8.405, -16.082], [-11.545, 13.978, -15.266], [-6.298, 8.779, -15.164], [-1.042, 3.476, -15.127], [-8.917, 11.37, -15.115], [-3.639, 6.124, -15.033], [2.439, 4.279, -14.412], [-8.067, 14.812, -14.37], [-5.472, 12.229, -14.318], [-0.155, 6.845, -14.258], [-2.839, 9.646, -14.274], [0.946, 2.549, -13.505], [-9.789, 13.217, -13.501], [-7.02, 10.509, -13.462], [-0.522, 9.118, -13.371], [-2.142, 2.138, -13.409], [-10.156, 10.12, -13.432], [-1.878, 5.169, -13.397], [-12.751, 12.712, -13.434], [-7.623, 7.633, -13.352], [-4.573, 8.122, -13.338], [-2.328, 7.448, -12.513], [-7.646, 12.652, -12.504], [-9.919, 15.443, -12.276], [-4.833, 10.351, -12.171], [0.461, 4.796, -12.056], [-3.204, 3.754, -11.784], [-0.37, 1.504, -11.713], [-8.284, 9.479, -11.651], [-5.816, 6.583, -11.593], [-11.081, 12.519, -11.311], [-6.503, 14.06, -10.635], [-2.091, 7.881, -9.959], [0.424, 6.744, -9.356], [-9.657, 15.258, -9.44], [-4.942, 10.845, -9.349], [-7.887, 10.726, -9.249], [0.397, 2.138, -9.182], [-4.34, 6.57, -9.024], [-4.327, 13.017, -7.729], [-8.747, 13.071, -7.854], [0.036, 8.699, -7.608], [-4.412, 8.828, -7.667], [-0.048, -0.086, -7.749], [0.017, 4.415, -7.752], [-6.537, 13.075, -6.152], [-10.896, 13.075, -6.152], [-2.179, 8.716, -6.152], [-6.537, 8.716, -6.152], [2.179, 4.358, -6.152], [-2.179, 4.358, -6.152], [-6.537, 10.896, -4.608], [-6.537, 15.254, -4.608], [-2.179, 6.537, -4.608], [-2.179, 10.896, -4.608], [2.179, 2.179, -4.608], [2.179, 6.537, -4.608], [-4.358, 10.896, -3.064], [-8.716, 10.896, -3.064], [0.0, 6.537, -3.064], [-4.358, 6.537, -3.064], [-8.716, 15.254, -3.064], [0.0, 2.179, -3.064], [-4.358, 13.075, -1.532], [-8.716, 13.075, -1.532], [0.0, 8.716, -1.532], [-4.358, 8.716, -1.532], [0.0, 0.0, -1.532], [0.0, 4.358, -1.532], [-6.537, 13.075, 0.0], [-10.896, 13.075, 0.0], [-2.179, 8.716, 0.0], [-6.537, 8.716, 0.0], [2.179, 4.358, 0.0], [-2.179, 4.358, 0.0], [-6.537, 10.896, 1.544], [-6.537, 15.254, 1.544], [-2.179, 6.537, 1.544], [-2.179, 10.896, 1.544], [2.179, 2.179, 1.544], [2.179, 6.537, 1.544], [-4.358, 10.896, 3.088], [-8.716, 10.896, 3.088], [0.0, 6.537, 3.088], [-4.358, 6.537, 3.088], [-8.716, 15.254, 3.088], [0.0, 2.179, 3.088], [-4.358, 13.075, 4.62], [-8.716, 13.075, 4.62], [0.0, 8.716, 4.62], [-4.358, 8.716, 4.62], [0.0, 0.0, 4.62], [0.0, 4.358, 4.62], [-6.537, 13.075, 6.152], [-10.896, 13.075, 6.152], [-2.179, 8.716, 6.152], [-6.537, 8.716, 6.152], [2.179, 4.358, 6.152], [-2.179, 4.358, 6.152], [-6.532, 10.886, 7.685], [-6.604, 15.268, 7.681], [-2.181, 6.528, 7.672], [-2.168, 10.896, 7.683], [2.147, 2.182, 7.715], [2.248, 6.54, 7.685], [0.036, 6.512, 9.154], [-8.76, 10.884, 9.176], [-4.344, 6.425, 9.22], [-4.345, 10.897, 9.234], [-8.757, 15.335, 9.279], [0.002, 2.221, 9.336], [-4.31, 8.641, 10.666], [-8.692, 13.071, 10.672], [-4.46, 13.101, 10.77], [0.06, 4.474, 10.825], [0.034, 8.578, 10.774], [4.231, 4.424, 10.932], [-6.545, 8.738, 12.117], [-10.809, 13.055, 12.24], [-2.122, 8.498, 12.292], [-2.17, 4.5, 12.35], [-6.64, 12.94, 12.414], [2.043, 4.46, 12.578], [-2.206, 10.832, 13.506], [-7.265, 15.203, 13.675], [-1.207, 2.41, 13.767], [-10.764, 15.142, 13.889], [-2.83, 6.59, 14.151], [-5.265, 9.151, 14.402], [-8.149, 11.648, 14.408], [-10.408, 12.604, 14.994], [-2.462, 4.285, 15.123], [-1.139, 8.218, 15.217], [-6.264, 13.34, 15.27], [-7.683, 9.425, 15.292], [-8.897, 16.074, 15.292], [-4.975, 6.845, 15.363], [1.624, 5.514, 15.309], [0.376, 1.591, 15.4], [-3.69, 10.761, 15.472], [-0.678, 5.907, 15.875], [-8.537, 13.841, 16.058], [-5.988, 11.044, 16.155], [-3.295, 8.494, 16.246], [1.916, 3.279, 16.232], [-1.438, 2.48, 16.804], [-4.074, 4.98, 16.896], [-9.282, 10.123, 16.98], [-11.898, 12.879, 16.997], [-6.685, 7.607, 17.075], [-9.568, 12.394, 17.797], [-1.705, 4.676, 17.835], [-1.275, 7.647, 17.999], [-6.523, 12.791, 18.015], [-6.946, 9.813, 18.073], [-4.344, 7.187, 18.066], [-9.117, 15.494, 18.035], [1.331, 5.054, 18.02], [0.845, 2.003, 18.093], [-3.899, 10.237, 18.179], [3.513, 4.73, 18.992], [0.946, 7.348, 18.89], [-1.672, 9.915, 19.013], [-4.324, 12.545, 19.034], [-6.903, 15.149, 18.911], [-0.061, 3.921, 19.658], [-2.602, 6.485, 19.696], [-5.276, 9.088, 19.798], [-7.913, 11.722, 19.694], [-10.48, 14.343, 19.687], [0.25, 1.731, 20.747], [-2.357, 4.276, 20.653], [-4.955, 6.898, 20.776], [-7.613, 9.533, 20.78], [-10.221, 12.148, 20.647], [1.526, 5.62, 20.728], [-1.062, 8.22, 20.776], [-3.702, 10.818, 20.852], [-6.306, 13.462, 20.742], [-8.934, 16.086, 20.746], [1.956, 3.303, 21.732], [-0.67, 5.907, 21.736], [-3.249, 8.503, 21.805], [-5.907, 11.134, 21.778], [-8.509, 13.742, 21.708], [-1.483, 2.376, 22.438], [-4.074, 4.959, 22.477], [-6.678, 7.583, 22.511], [-9.32, 10.199, 22.476], [-11.902, 12.819, 22.425], [0.838, 1.931, 23.443], [-1.786, 4.564, 23.446], [-4.382, 7.148, 23.507], [-6.996, 9.779, 23.504], [-9.602, 12.41, 23.444], [1.285, 5.021, 23.445], [-1.358, 7.625, 23.517], [-3.926, 10.248, 23.556], [-6.546, 12.843, 23.488], [-9.151, 15.466, 23.453], [3.496, 4.698, 24.459], [0.867, 7.338, 24.49], [-1.721, 9.935, 24.579], [-4.346, 12.551, 24.549], [-6.949, 15.174, 24.476], [-0.048, 3.879, 25.176], [-2.652, 6.511, 25.283], [-5.259, 9.137, 25.268], [-7.88, 11.739, 25.225], [-10.476, 14.322, 25.162]]}, "structure_relaxed_in_r2scan": {"lattice_angstrom": [[4.358, 4.358, 0.0], [-13.075, 13.075, 0.0], [0.458, 2.324, 42.3]], "species": ["Pt", "Pt", "Pt", "Pt", "Pt", "Pt", "Pt", "Pt", "Pt", "Pt", "Si", "Si", "Si", "Si", "Si", "Si", "Si", "Si", "Si", "Si", "Pt", "Pt", "Pt", "Pt", "Pt", "Pt", "Pt", "Pt", "Pt", "Pt", "Al", "Al", "Al", "Al", "Sb", "Al", "Al", "Al", "Sb", "Sb", "Sb", "Sb", "Sb", "Sb", "Sb", "Sb", "Sb", "Sb", "Ga", "Ga", "Ga", "Ga", "Ga", "Ga", "Sb", "Sb", "Sb", "Sb", "Sb", "Sb", "Al", "Al", "Al", "Al", "Al", "Al", "Sb", "Sb", "Sb", "Sb", "Sb", "Sb", "Ga", "Ga", "Ga", "Ga", "Ga", "Ga", "Sb", "Sb", "Sb", "Sb", "Sb", "Sb", "Al", "Al", "Al", "Al", "Al", "Al", "Sb", "Sb", "Sb", "Sb", "Sb", "Sb", "Ga", "Ga", "Ga", "Ga", "Ga", "Ga", "Sb", "Sb", "Sb", "Sb", "Sb", "Sb", "Al", "Al", "Al", "Al", "Al", "Al", "Sb", "Sb", "Sb", "Sb", "Sb", "Sb", "Ga", "Ga", "Ga", "Ga", "Ga", "Ga", "Sb", "Sb", "Sb", "Sb", "Sb", "Sb", "Al", "Al", "Al", "Al", "Al", "Al", "Al", "Pt", "Pt", "Pt", "Pt", "Pt", "Pt", "Pt", "Pt", "Pt", "Pt", "Si", "Si", "Si", "Si", "Si", "Si", "Si", "Si", "Si", "Si", "Pt", "Pt", "Pt", "Pt", "Pt", "Pt", "Pt", "Pt", "Pt", "Pt", "Si", "Si", "Si", "Si", "Si", "Si", "Si", "Si", "Si", "Si", "Pt", "Pt", "Pt", "Pt", "Pt", "Pt", "Pt", "Pt", "Pt", "Pt", "Si", "Si", "Si", "Si", "Si", "Si", "Si", "Si", "Si", "Si", "Pt", "Pt", "Pt", "Pt", "Pt", "Pt", "Pt", "Pt", "Pt", "Pt", "Si", "Si", "Si", "Si", "Si", "Si", "Si", "Si", "Si", "Si"], "cartesian_positions_angstrom": [[-1.062, 8.989, -16.107], [1.54, 6.344, -16.12], [1.147, 3.3, -16.154], [-6.694, 11.129, -16.148], [-6.326, 14.176, -16.163], [-3.665, 11.568, -16.156], [-8.889, 16.791, -16.165], [-9.305, 13.726, -16.16], [-1.447, 5.908, -16.068], [-4.041, 8.519, -16.03], [-11.548, 14.065, -15.208], [-6.311, 8.834, -15.15], [-1.078, 3.58, -15.102], [-8.932, 11.427, -15.129], [-3.655, 6.23, -15.017], [2.427, 4.384, -14.363], [-8.089, 14.87, -14.327], [-5.497, 12.272, -14.304], [-0.188, 7.008, -14.244], [-2.856, 9.742, -14.216], [0.898, 2.659, -13.458], [-9.778, 13.246, -13.468], [-7.037, 10.558, -13.455], [-0.55, 9.303, -13.366], [-2.201, 2.254, -13.374], [-10.172, 10.166, -13.451], [-1.852, 5.304, -13.33], [-12.759, 12.778, -13.411], [-7.651, 7.7, -13.392], [-4.555, 8.164, -13.312], [-2.297, 7.582, -12.457], [-7.625, 12.7, -12.499], [-9.96, 15.485, -12.301], [-4.852, 10.422, -12.191], [0.456, 4.887, -12.008], [-3.215, 3.938, -11.757], [-0.423, 1.553, -11.722], [-8.31, 9.49, -11.67], [-5.823, 6.721, -11.518], [-11.08, 12.468, -11.33], [-6.505, 14.026, -10.587], [-1.989, 7.964, -9.879], [0.499, 6.72, -9.306], [-9.682, 15.245, -9.436], [-4.944, 10.804, -9.336], [-7.869, 10.717, -9.235], [0.405, 2.13, -9.179], [-4.149, 6.405, -9.084], [-4.335, 12.999, -7.729], [-8.744, 13.059, -7.837], [0.04, 8.63, -7.542], [-4.408, 8.695, -7.712], [-0.059, -0.099, -7.753], [0.01, 4.436, -7.757], [-6.537, 13.075, -6.152], [-10.896, 13.075, -6.152], [-2.179, 8.716, -6.152], [-6.537, 8.716, -6.152], [2.179, 4.358, -6.152], [-2.179, 4.358, -6.152], [-6.537, 10.896, -4.608], [-6.537, 15.254, -4.608], [-2.179, 6.537, -4.608], [-2.179, 10.896, -4.608], [2.179, 2.179, -4.608], [2.179, 6.537, -4.608], [-4.358, 10.896, -3.064], [-8.716, 10.896, -3.064], [0.0, 6.537, -3.064], [-4.358, 6.537, -3.064], [-8.716, 15.254, -3.064], [0.0, 2.179, -3.064], [-4.358, 13.075, -1.532], [-8.716, 13.075, -1.532], [0.0, 8.716, -1.532], [-4.358, 8.716, -1.532], [0.0, 0.0, -1.532], [0.0, 4.358, -1.532], [-6.537, 13.075, 0.0], [-10.896, 13.075, 0.0], [-2.179, 8.716, 0.0], [-6.537, 8.716, 0.0], [2.179, 4.358, 0.0], [-2.179, 4.358, 0.0], [-6.537, 10.896, 1.544], [-6.537, 15.254, 1.544], [-2.179, 6.537, 1.544], [-2.179, 10.896, 1.544], [2.179, 2.179, 1.544], [2.179, 6.537, 1.544], [-4.358, 10.896, 3.088], [-8.716, 10.896, 3.088], [0.0, 6.537, 3.088], [-4.358, 6.537, 3.088], [-8.716, 15.254, 3.088], [0.0, 2.179, 3.088], [-4.358, 13.075, 4.62], [-8.716, 13.075, 4.62], [0.0, 8.716, 4.62], [-4.358, 8.716, 4.62], [0.0, 0.0, 4.62], [0.0, 4.358, 4.62], [-6.537, 13.075, 6.152], [-10.896, 13.075, 6.152], [-2.179, 8.716, 6.152], [-6.537, 8.716, 6.152], [2.179, 4.358, 6.152], [-2.179, 4.358, 6.152], [-6.517, 10.881, 7.692], [-6.6, 15.269, 7.693], [-2.179, 6.529, 7.68], [-2.166, 10.896, 7.696], [2.16, 2.183, 7.737], [2.26, 6.537, 7.698], [0.043, 6.526, 9.141], [-8.748, 10.892, 9.164], [-4.339, 6.43, 9.232], [-4.34, 10.897, 9.252], [-8.745, 15.324, 9.308], [0.014, 2.222, 9.361], [-4.327, 8.638, 10.692], [-8.689, 13.049, 10.696], [-4.468, 13.124, 10.746], [0.062, 4.501, 10.818], [0.044, 8.579, 10.776], [4.231, 4.413, 10.963], [-6.571, 8.711, 12.113], [-10.793, 13.056, 12.283], [-2.113, 8.462, 12.287], [-2.16, 4.464, 12.335], [-6.624, 12.923, 12.4], [2.047, 4.438, 12.559], [-2.246, 10.806, 13.47], [-7.358, 15.177, 13.67], [-1.233, 2.391, 13.735], [-10.732, 15.165, 13.904], [-2.845, 6.603, 14.162], [-5.284, 9.202, 14.387], [-8.133, 11.675, 14.417], [-10.402, 12.529, 14.993], [-2.458, 4.316, 15.114], [-1.156, 8.233, 15.25], [-6.294, 13.409, 15.28], [-7.687, 9.48, 15.3], [-8.898, 16.112, 15.328], [-5.024, 6.88, 15.316], [1.582, 5.602, 15.336], [0.375, 1.648, 15.362], [-3.705, 10.787, 15.454], [-0.717, 5.927, 15.891], [-8.581, 13.874, 16.012], [-5.994, 11.095, 16.147], [-3.327, 8.52, 16.183], [1.881, 3.351, 16.177], [-1.423, 2.496, 16.81], [-4.07, 4.997, 16.869], [-9.284, 10.137, 16.966], [-11.912, 12.933, 16.97], [-6.681, 7.628, 17.048], [-9.578, 12.407, 17.762], [-1.716, 4.677, 17.845], [-1.243, 7.592, 18.011], [-6.492, 12.751, 18.033], [-6.921, 9.822, 18.078], [-4.328, 7.187, 18.013], [-9.138, 15.49, 18.043], [1.316, 5.014, 18.047], [0.834, 2.05, 18.062], [-3.873, 10.212, 18.159], [3.521, 4.73, 18.939], [0.959, 7.324, 18.87], [-1.652, 9.878, 18.958], [-4.295, 12.53, 18.996], [-6.938, 15.106, 18.879], [-0.078, 3.925, 19.674], [-2.629, 6.52, 19.7], [-5.274, 9.097, 19.769], [-7.95, 11.728, 19.663], [-10.506, 14.353, 19.653], [0.22, 1.731, 20.714], [-2.386, 4.293, 20.626], [-4.996, 6.895, 20.712], [-7.635, 9.55, 20.75], [-10.28, 12.146, 20.577], [1.531, 5.67, 20.747], [-1.062, 8.278, 20.785], [-3.698, 10.874, 20.837], [-6.331, 13.507, 20.755], [-8.937, 16.138, 20.745], [1.945, 3.332, 21.696], [-0.67, 5.942, 21.697], [-3.255, 8.536, 21.744], [-5.908, 11.17, 21.724], [-8.544, 13.77, 21.644], [-1.454, 2.368, 22.444], [-4.04, 4.974, 22.465], [-6.652, 7.584, 22.491], [-9.306, 10.211, 22.453], [-11.876, 12.807, 22.419], [0.895, 1.92, 23.406], [-1.708, 4.565, 23.409], [-4.319, 7.174, 23.447], [-6.947, 9.787, 23.439], [-9.545, 12.423, 23.394], [1.287, 4.969, 23.462], [-1.321, 7.571, 23.523], [-3.91, 10.198, 23.552], [-6.532, 12.813, 23.479], [-9.161, 15.427, 23.451], [3.495, 4.698, 24.439], [0.893, 7.338, 24.46], [-1.701, 9.926, 24.516], [-4.334, 12.525, 24.484], [-6.943, 15.167, 24.417], [-0.072, 3.913, 25.198], [-2.669, 6.534, 25.26], [-5.274, 9.136, 25.248], [-7.907, 11.745, 25.194], [-10.5, 14.342, 25.164]]}}, {"contact_face": "(101)", "contact_strains_percent": [3.4, -6.8], "area_angstrom2": 114.0, "formula": "Al30Ga24Pt55Sb48Si45", "electron_barrier_eV": 0.62, "hole_barrier_eV": 0.23, "interface_energy_J_per_m2": 0.38, "rough_electron_barriers_at_the_semiconductors_upper_and_lower_faces_from_the_field_in_its_middle_eV": [0.79, 0.46], "k_mesh": [4, 2, 1], "largest_force_eV_per_angstrom": 0.066, "relaxation_settled": true, "thickest_mixed_layer_angstrom": 2.2, "contact_atoms": 100, "contact_atoms_over_3.6_angstrom_from_the_semiconductors": 51, "structure_from_the_learned_potential": {"lattice_angstrom": [[-8.716, 0.0, 0.0], [-4.358, -13.075, 0.0], [-3.83, -5.815, 38.8]], "species": ["Pt", "Pt", "Pt", "Pt", "Pt", "Pt", "Pt", "Pt", "Si", "Si", "Si", "Si", "Si", "Si", "Si", "Si", "Si", "Si", "Si", "Al", "Si", "Pt", "Pt", "Pt", "Pt", "Pt", "Pt", "Al", "Pt", "Al", "Al", "Pt", "Al", "Al", "Sb", "Sb", "Sb", "Sb", "Sb", "Sb", "Ga", "Ga", "Ga", "Ga", "Ga", "Ga", "Sb", "Sb", "Sb", "Sb", "Sb", "Sb", "Al", "Al", "Al", "Al", "Al", "Al", "Sb", "Sb", "Sb", "Sb", "Sb", "Sb", "Ga", "Ga", "Ga", "Ga", "Ga", "Ga", "Sb", "Sb", "Sb", "Sb", "Sb", "Sb", "Al", "Al", "Al", "Al", "Al", "Al", "Sb", "Sb", "Sb", "Sb", "Sb", "Sb", "Ga", "Ga", "Ga", "Ga", "Ga", "Ga", "Sb", "Sb", "Sb", "Sb", "Sb", "Sb", "Al", "Al", "Al", "Al", "Al", "Al", "Sb", "Sb", "Sb", "Sb", "Sb", "Sb", "Ga", "Ga", "Ga", "Ga", "Ga", "Ga", "Sb", "Sb", "Sb", "Sb", "Pt", "Sb", "Pt", "Pt", "Al", "Al", "Sb", "Al", "Pt", "Al", "Al", "Si", "Pt", "Pt", "Pt", "Si", "Al", "Si", "Pt", "Pt", "Pt", "Pt", "Pt", "Pt", "Pt", "Pt", "Si", "Si", "Si", "Si", "Si", "Si", "Si", "Si", "Si", "Si", "Si", "Si", "Si", "Si", "Pt", "Pt", "Pt", "Pt", "Pt", "Pt", "Pt", "Pt", "Pt", "Pt", "Pt", "Pt", "Pt", "Pt", "Pt", "Pt", "Si", "Si", "Si", "Si", "Si", "Si", "Si", "Si", "Si", "Si", "Si", "Si", "Si", "Si", "Si", "Si", "Pt", "Pt", "Pt", "Pt", "Pt", "Pt", "Pt", "Pt"], "cartesian_positions_angstrom": [[-11.385, -8.765, -14.455], [-6.021, -12.008, -14.342], [-9.372, -2.313, -14.334], [-7.226, -8.782, -14.334], [-4.862, -2.102, -14.334], [-3.893, -5.515, -14.32], [-8.214, -5.544, -14.261], [-10.38, -11.812, -14.19], [-2.666, -1.153, -13.966], [-1.666, -4.532, -13.945], [-8.151, -10.954, -13.936], [-9.299, -7.696, -13.784], [-7.04, -2.976, -13.611], [-4.789, -9.678, -13.597], [-12.524, -12.831, -13.298], [-6.042, -6.437, -13.318], [-3.57, -7.391, -12.602], [-5.844, -0.559, -12.502], [-4.541, -3.75, -12.445], [-11.09, -10.15, -12.102], [-6.76, -12.469, -11.963], [-6.777, -4.55, -11.902], [-5.754, -8.324, -11.921], [-7.965, -1.694, -11.903], [-4.738, -11.216, -11.823], [-2.679, -5.144, -11.812], [-3.666, -1.395, -11.756], [-8.989, -5.511, -11.674], [-8.958, -11.556, -11.699], [-8.098, -9.14, -11.681], [-1.633, -2.79, -11.643], [-10.143, -7.72, -11.498], [-6.367, -6.481, -10.373], [-6.553, -2.841, -10.164], [-3.909, -6.356, -9.414], [-8.991, -2.126, -9.269], [-5.135, -10.836, -9.275], [-4.242, -2.129, -9.199], [-8.175, -10.999, -9.192], [-8.713, -6.776, -9.15], [-8.722, -8.88, -7.62], [-8.744, -4.433, -7.744], [-4.343, -8.603, -7.839], [-4.303, -4.378, -7.705], [-4.35, -0.03, -7.648], [-0.061, 0.079, -7.746], [-10.896, -8.716, -6.152], [-2.179, -4.358, -6.152], [-6.537, -8.716, -6.152], [-6.537, -4.358, -6.152], [-6.537, 0.0, -6.152], [-2.179, 0.0, -6.152], [-10.896, -10.896, -4.608], [-2.179, -6.537, -4.608], [-6.537, -10.896, -4.608], [-6.537, -6.537, -4.608], [-6.537, -2.179, -4.608], [-2.179, -2.179, -4.608], [-8.716, -10.896, -3.064], [-8.716, -6.537, -3.064], [-4.358, -10.896, -3.064], [-4.358, -6.537, -3.064], [-4.358, -2.179, -3.064], [-8.716, -2.179, -3.064], [-8.716, -8.716, -1.532], [-8.716, -4.358, -1.532], [-4.358, -8.716, -1.532], [-4.358, -4.358, -1.532], [-4.358, 0.0, -1.532], [0.0, 0.0, -1.532], [-10.896, -8.716, 0.0], [-2.179, -4.358, 0.0], [-6.537, -8.716, 0.0], [-6.537, -4.358, 0.0], [-6.537, 0.0, 0.0], [-2.179, 0.0, 0.0], [-10.896, -10.896, 1.544], [-2.179, -6.537, 1.544], [-6.537, -10.896, 1.544], [-6.537, -6.537, 1.544], [-6.537, -2.179, 1.544], [-2.179, -2.179, 1.544], [-8.716, -10.896, 3.088], [-8.716, -6.537, 3.088], [-4.358, -10.896, 3.088], [-4.358, -6.537, 3.088], [-4.358, -2.179, 3.088], [-8.716, -2.179, 3.088], [-8.716, -8.716, 4.62], [-8.716, -4.358, 4.62], [-4.358, -8.716, 4.62], [-4.358, -4.358, 4.62], [-4.358, 0.0, 4.62], [0.0, 0.0, 4.62], [-10.896, -8.716, 6.152], [-2.179, -4.358, 6.152], [-6.537, -8.716, 6.152], [-6.537, -4.358, 6.152], [-6.537, 0.0, 6.152], [-2.179, 0.0, 6.152], [-10.87, -10.912, 7.625], [-2.254, -6.531, 7.748], [-6.441, -10.892, 7.617], [-6.556, -6.539, 7.725], [-6.559, -2.155, 7.748], [-2.183, -2.197, 7.73], [-8.65, -10.881, 9.015], [-4.289, -11.003, 9.159], [-8.752, -6.418, 9.251], [-4.365, -2.203, 9.277], [-8.744, -2.154, 9.345], [-4.439, -6.486, 9.377], [-8.171, -12.987, 10.57], [-8.53, -8.719, 10.613], [-4.37, -8.832, 10.692], [-4.784, -13.051, 10.89], [-4.68, -4.268, 11.044], [-8.569, -4.258, 11.045], [-10.723, -9.445, 12.033], [-6.488, -9.823, 12.126], [-10.253, -12.787, 12.317], [-2.264, -4.296, 12.405], [-6.66, -12.612, 12.48], [-7.523, -6.574, 12.626], [-6.596, -4.079, 12.756], [-12.711, -12.671, 13.259], [-3.732, -7.934, 13.583], [-2.344, -1.832, 13.542], [-5.072, -2.074, 13.61], [-5.177, -5.641, 14.011], [-6.066, -8.137, 14.31], [-8.109, -9.821, 14.411], [-11.001, -11.138, 14.476], [-9.15, -6.517, 14.62], [-2.744, -5.832, 14.561], [-8.739, -12.196, 14.553], [-10.352, -8.733, 14.652], [-5.932, -12.639, 14.763], [-8.152, -1.682, 14.617], [-7.124, -3.962, 15.196], [-1.648, -1.642, 16.043], [-12.291, -12.557, 16.063], [-3.864, -8.258, 16.231], [-6.015, -1.794, 16.139], [-9.227, -4.649, 16.207], [-8.133, -8.025, 16.32], [-5.033, -4.677, 16.311], [-6.959, -11.115, 16.332], [-5.924, -6.977, 16.448], [-4.735, -10.441, 16.432], [-9.881, -12.417, 16.68], [-3.801, -2.47, 16.891], [-2.733, -5.609, 16.952], [-10.366, -8.962, 17.085], [-6.901, -13.122, 17.728], [-8.0, -9.781, 17.994], [-1.41, -3.181, 17.898], [-9.044, -6.38, 17.873], [-12.343, -11.84, 18.351], [-4.731, -8.427, 18.486], [-7.037, -2.014, 18.294], [-5.902, -5.125, 18.494], [-4.768, -0.848, 18.54], [-10.164, -10.847, 18.602], [-3.648, -4.176, 18.735], [-2.543, -7.337, 18.693], [-0.387, -0.892, 18.745], [-5.709, -10.666, 18.807], [-8.032, -4.198, 18.839], [-6.882, -7.434, 18.804], [-6.922, -13.017, 20.236], [-7.98, -9.749, 20.37], [-1.499, -3.175, 20.337], [-9.061, -6.449, 20.355], [-11.224, -12.901, 20.341], [-3.55, -9.61, 20.345], [-5.805, -3.029, 20.299], [-4.693, -6.347, 20.38], [-3.61, -2.103, 20.475], [-9.009, -11.96, 20.578], [-2.48, -5.402, 20.631], [-10.075, -8.646, 20.558], [-9.054, -0.771, 21.152], [-5.714, -10.616, 21.199], [-7.923, -4.054, 21.188], [-6.849, -7.32, 21.23], [-12.051, -11.389, 22.069], [-4.467, -8.113, 22.056], [-6.679, -1.552, 22.035], [-5.531, -4.804, 22.03], [-8.85, -10.082, 22.699], [-9.909, -6.773, 22.682], [-3.36, -0.222, 22.616], [-2.32, -3.527, 22.69], [-5.487, -12.325, 22.881], [-6.624, -9.119, 22.863], [-8.79, -2.552, 22.797], [-7.7, -5.753, 22.889], [-9.888, -12.334, 22.935], [-10.996, -9.048, 22.844], [-4.483, -2.473, 22.816], [-3.294, -5.742, 23.009]]}, "structure_relaxed_in_r2scan": {"lattice_angstrom": [[-8.716, 0.0, 0.0], [-4.358, -13.075, 0.0], [-3.896, -5.835, 38.757]], "species": ["Pt", "Pt", "Pt", "Pt", "Pt", "Pt", "Pt", "Pt", "Si", "Si", "Si", "Si", "Si", "Si", "Si", "Si", "Si", "Si", "Si", "Al", "Si", "Pt", "Pt", "Pt", "Pt", "Pt", "Pt", "Al", "Pt", "Al", "Al", "Pt", "Al", "Al", "Sb", "Sb", "Sb", "Sb", "Sb", "Sb", "Ga", "Ga", "Ga", "Ga", "Ga", "Ga", "Sb", "Sb", "Sb", "Sb", "Sb", "Sb", "Al", "Al", "Al", "Al", "Al", "Al", "Sb", "Sb", "Sb", "Sb", "Sb", "Sb", "Ga", "Ga", "Ga", "Ga", "Ga", "Ga", "Sb", "Sb", "Sb", "Sb", "Sb", "Sb", "Al", "Al", "Al", "Al", "Al", "Al", "Sb", "Sb", "Sb", "Sb", "Sb", "Sb", "Ga", "Ga", "Ga", "Ga", "Ga", "Ga", "Sb", "Sb", "Sb", "Sb", "Sb", "Sb", "Al", "Al", "Al", "Al", "Al", "Al", "Sb", "Sb", "Sb", "Sb", "Sb", "Sb", "Ga", "Ga", "Ga", "Ga", "Ga", "Ga", "Sb", "Sb", "Sb", "Sb", "Pt", "Sb", "Pt", "Pt", "Al", "Al", "Sb", "Al", "Pt", "Al", "Al", "Si", "Pt", "Pt", "Pt", "Si", "Al", "Si", "Pt", "Pt", "Pt", "Pt", "Pt", "Pt", "Pt", "Pt", "Si", "Si", "Si", "Si", "Si", "Si", "Si", "Si", "Si", "Si", "Si", "Si", "Si", "Si", "Pt", "Pt", "Pt", "Pt", "Pt", "Pt", "Pt", "Pt", "Pt", "Pt", "Pt", "Pt", "Pt", "Pt", "Pt", "Pt", "Si", "Si", "Si", "Si", "Si", "Si", "Si", "Si", "Si", "Si", "Si", "Si", "Si", "Si", "Si", "Si", "Pt", "Pt", "Pt", "Pt", "Pt", "Pt", "Pt", "Pt"], "cartesian_positions_angstrom": [[-11.343, -8.753, -14.43], [-6.022, -12.001, -14.325], [-9.373, -2.31, -14.288], [-7.257, -8.775, -14.317], [-4.842, -2.119, -14.297], [-3.853, -5.531, -14.276], [-8.224, -5.591, -14.232], [-10.33, -11.893, -14.198], [-2.658, -1.152, -13.928], [-1.629, -4.518, -13.881], [-8.137, -10.938, -13.892], [-9.295, -7.701, -13.728], [-7.02, -2.981, -13.525], [-4.706, -9.694, -13.536], [-12.521, -12.885, -13.34], [-6.014, -6.411, -13.313], [-3.536, -7.424, -12.554], [-5.888, -0.484, -12.296], [-4.564, -3.764, -12.421], [-11.13, -10.194, -12.052], [-6.815, -12.484, -11.95], [-6.776, -4.606, -11.886], [-5.745, -8.303, -11.96], [-7.992, -1.668, -11.867], [-4.76, -11.31, -11.851], [-2.688, -5.138, -11.764], [-3.697, -1.443, -11.759], [-8.998, -5.548, -11.651], [-8.985, -11.511, -11.678], [-8.076, -9.122, -11.669], [-1.64, -2.808, -11.611], [-10.143, -7.764, -11.409], [-6.44, -6.558, -10.349], [-6.595, -2.888, -10.13], [-3.958, -6.298, -9.415], [-9.042, -2.144, -9.239], [-5.16, -10.83, -9.306], [-4.292, -2.123, -9.199], [-8.193, -11.019, -9.168], [-8.739, -6.819, -9.1], [-8.728, -8.932, -7.59], [-8.758, -4.444, -7.744], [-4.334, -8.592, -7.857], [-4.301, -4.351, -7.689], [-4.352, -0.039, -7.631], [-0.048, 0.091, -7.754], [-10.896, -8.716, -6.152], [-2.179, -4.358, -6.152], [-6.537, -8.716, -6.152], [-6.537, -4.358, -6.152], [-6.537, 0.0, -6.152], [-2.179, 0.0, -6.152], [-10.896, -10.896, -4.608], [-2.179, -6.537, -4.608], [-6.537, -10.896, -4.608], [-6.537, -6.537, -4.608], [-6.537, -2.179, -4.608], [-2.179, -2.179, -4.608], [-8.716, -10.896, -3.064], [-8.716, -6.537, -3.064], [-4.358, -10.896, -3.064], [-4.358, -6.537, -3.064], [-4.358, -2.179, -3.064], [-8.716, -2.179, -3.064], [-8.716, -8.716, -1.532], [-8.716, -4.358, -1.532], [-4.358, -8.716, -1.532], [-4.358, -4.358, -1.532], [-4.358, 0.0, -1.532], [0.0, 0.0, -1.532], [-10.896, -8.716, 0.0], [-2.179, -4.358, 0.0], [-6.537, -8.716, 0.0], [-6.537, -4.358, 0.0], [-6.537, 0.0, 0.0], [-2.179, 0.0, 0.0], [-10.896, -10.896, 1.544], [-2.179, -6.537, 1.544], [-6.537, -10.896, 1.544], [-6.537, -6.537, 1.544], [-6.537, -2.179, 1.544], [-2.179, -2.179, 1.544], [-8.716, -10.896, 3.088], [-8.716, -6.537, 3.088], [-4.358, -10.896, 3.088], [-4.358, -6.537, 3.088], [-4.358, -2.179, 3.088], [-8.716, -2.179, 3.088], [-8.716, -8.716, 4.62], [-8.716, -4.358, 4.62], [-4.358, -8.716, 4.62], [-4.358, -4.358, 4.62], [-4.358, 0.0, 4.62], [0.0, 0.0, 4.62], [-10.896, -8.716, 6.152], [-2.179, -4.358, 6.152], [-6.537, -8.716, 6.152], [-6.537, -4.358, 6.152], [-6.537, 0.0, 6.152], [-2.179, 0.0, 6.152], [-10.873, -10.914, 7.629], [-2.254, -6.538, 7.756], [-6.442, -10.888, 7.614], [-6.546, -6.542, 7.732], [-6.545, -2.158, 7.752], [-2.167, -2.213, 7.747], [-8.649, -10.918, 9.01], [-4.297, -11.017, 9.184], [-8.746, -6.453, 9.257], [-4.359, -2.227, 9.285], [-8.716, -2.152, 9.39], [-4.43, -6.494, 9.412], [-8.109, -13.017, 10.542], [-8.491, -8.773, 10.583], [-4.376, -8.851, 10.712], [-4.82, -13.044, 10.91], [-4.664, -4.278, 11.075], [-8.602, -4.297, 11.042], [-10.703, -9.4, 12.047], [-6.482, -9.811, 12.139], [-10.235, -12.737, 12.241], [-2.257, -4.275, 12.418], [-6.667, -12.629, 12.491], [-7.555, -6.478, 12.634], [-6.578, -3.992, 12.809], [-12.679, -12.609, 13.248], [-3.714, -7.878, 13.612], [-2.39, -1.833, 13.571], [-5.072, -1.984, 13.62], [-5.141, -5.554, 14.002], [-6.044, -8.017, 14.271], [-8.065, -9.784, 14.442], [-10.939, -11.121, 14.444], [-9.118, -6.436, 14.664], [-2.725, -5.813, 14.582], [-8.699, -12.145, 14.498], [-10.323, -8.699, 14.673], [-5.892, -12.641, 14.747], [-8.177, -1.581, 14.648], [-7.173, -3.873, 15.228], [-1.675, -1.657, 16.039], [-12.233, -12.486, 16.07], [-3.856, -8.215, 16.258], [-6.04, -1.77, 16.156], [-9.245, -4.606, 16.253], [-8.124, -8.0, 16.333], [-5.076, -4.609, 16.33], [-6.932, -11.13, 16.343], [-5.928, -6.921, 16.407], [-4.715, -10.422, 16.402], [-9.81, -12.369, 16.654], [-3.826, -2.447, 16.881], [-2.774, -5.584, 16.945], [-10.359, -8.954, 17.087], [-6.912, -13.128, 17.699], [-7.972, -9.768, 17.975], [-1.412, -3.133, 17.911], [-9.051, -6.349, 17.868], [-12.323, -11.813, 18.354], [-4.743, -8.422, 18.487], [-7.044, -2.001, 18.288], [-5.922, -5.113, 18.495], [-4.765, -0.809, 18.542], [-10.152, -10.822, 18.617], [-3.662, -4.158, 18.736], [-2.555, -7.32, 18.682], [-0.372, -0.852, 18.749], [-5.682, -10.653, 18.815], [-8.046, -4.172, 18.845], [-6.876, -7.406, 18.807], [-6.944, -13.014, 20.239], [-7.987, -9.728, 20.358], [-1.531, -3.116, 20.339], [-9.09, -6.434, 20.341], [-11.241, -12.875, 20.367], [-3.554, -9.575, 20.36], [-5.84, -3.023, 20.296], [-4.71, -6.335, 20.385], [-3.659, -2.091, 20.469], [-9.02, -11.939, 20.557], [-2.494, -5.365, 20.6], [-10.084, -8.641, 20.553], [-9.081, -0.794, 21.149], [-5.737, -10.626, 21.187], [-7.977, -4.089, 21.18], [-6.875, -7.345, 21.219], [-12.073, -11.36, 22.072], [-4.46, -8.102, 22.063], [-6.704, -1.56, 22.026], [-5.558, -4.787, 22.02], [-8.855, -10.081, 22.729], [-9.932, -6.787, 22.685], [-3.401, -0.254, 22.629], [-2.357, -3.542, 22.697], [-5.526, -12.347, 22.824], [-6.631, -9.146, 22.844], [-8.827, -2.584, 22.772], [-7.71, -5.792, 22.863], [-9.911, -12.342, 22.924], [-11.002, -9.086, 22.892], [-4.527, -2.489, 22.838], [-3.341, -5.782, 22.968]]}}], "notes_on_the_results": {"notes": ["in 1 of its 2 cells the two crystals have mixed, so the interface isn't abrupt: the barrier there is that of the mixed layer found, and not of the contact's own crystal and face, and the interface energy includes the heat of that reaction, as far as this thin cell and short search let it go", "the search could add or remove atoms at the chemical potentials given, as if from a reservoir, and the interface energy includes what that gained; had the two crystals been their only source, with pure elements left over or the alloy's proportions shifted, the same cells would give 0.93 J/m², or less if those elements reacted in turn", "along (001) this ordered alloy is a stack of pure planes, and the search tried only three of each face's four endings, so which parent compound's layer meets the contact, and a surplus of up to a plane, may come from that limit or from only a slight preference"]}, "run_times": ["structure search with the learned potential PET-MAD, 2 runs (202 to 219 atoms): 1,271 to 1,814 s each on 16 vCPUs (AMD EPYC).", "r²SCAN relaxation in our DFT code, 2 runs (202 to 219 atoms): 503 to 518 s each on 60 vCPUs (Intel Xeon).", "r²SCAN single point in our DFT code (219 atoms): 596 s on 60 vCPUs (Intel Xeon).", "r²SCAN single point in our DFT code (202 atoms): 178 s on 60 vCPUs (Intel Xeon)."]}